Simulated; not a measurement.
{"material": "amorphous SiO₂/largely crystalline HfO₂ with an oxide layer of 50% Tb and 50% Ti", "family": "dipole layers between amorphous silica and largely crystalline hafnia", "design": {"dopant": "Tb", "codopant": "Ti", "share": 50}, "added_cations_1e14_per_cm2": {"Tb": 3.63, "Ti": 3.63}, "method": "Learned potentials made this structure. NEP89 quenched the two films, and PET-MAD relaxed them, and then, with every mass set to 25 u, melted the middle of the stack at 5000 K, held it at 3200 K for 4.5 ps, cooled it to 1400 K in 9 ps and then to 100 K, and relaxed it. r²SCAN in our DFT code at 500 eV (PAW, Γ point, dipole correction) then relaxed it for up to 12 steps, towards 0.12 eV/Å. Atoms tagged 0 stayed where the potentials put them, and those tagged 2 moved as one body. The undoped stacks' and crystalline oxides' values were calculated beforehand in our DFT code, with the same PAW files. A threshold shift is the vacuum step of a blank, which is the same stack with a layer of HfO₂, less this stack's. The learned potential is poor for open 4f shells, so it melted Y in place of Tb, and only the DFT relaxation tells the two apart. There Tb is trivalent, with its 4f electrons held in the core, so their levels are left out of the gap.", "check_against_measurements": "This method missed its check: for six elements, differences between mean shifts were 0.32 V off, where 0.25 was allowed and predicting no change gives 0.44. That supports a large change's direction, and not its size. The other quantities are unchecked. No measured shift was compared for Tb. Measured with Ti alone, in other stacks: about +0.25 V for 1 nm of its oxide (Maeng et al., Applied Physics Letters 96, 082905, 2010).", "limits": "There is no silicon channel, gate metal or fixed charge, and the layer was put at the interface by hand. The potentials have no explicit long-range electrostatics. PET-MAD's energies favour large dipoles more than r²SCAN's do, so it probably exaggerates differences between layers. The slab's free faces can set its gap. The melt's height is fixed by an assumed volume for each oxide, which the added thickness mostly repeats.", "note": "This is one small glass. Its step scatters from glass to glass by 0.6 to 1.2 V, depending on the layer, so only the mean of many is a prediction. A state's shares are as our DFT code divides it among the atoms, and another division would give other shares.", "caution": "Some of these results are doubtful; see the notes after them.", "zero_of_the_shifts": "The blank only adds HfO₂ to HfO₂, which should shift nothing, yet its vacuum step lies 0.26 ± 0.05 V from that of the stack with no layer, for an unknown cause. So the zero of these shifts is unsure by about that much, and those from the blank were mostly more negative than the measured ones. This layer's mean shift is negative from the blank and positive from the stack with no layer, so the calculation doesn't show which way it moves a threshold.", "threshold_shift_of_all_cells_V": {"mean": -0.234, "standard_error": 0.068, "cells": 128, "mean_from_the_stack_with_no_layer": 0.031}, "r2SCAN": {"vacuum_step_hafnia_less_silica_eV": -1.546, "slab_gap_eV": 3.195, "highest_filled_state_shares": {"O": 0.94, "Si": 0.0, "Hf": 0.03, "Ti": 0.03, "Tb": 0.01}, "lowest_empty_state_shares": {"O": 0.2, "Si": 0.0, "Hf": 0.05, "Ti": 0.75, "Tb": 0.0}, "threshold_shift_V": 0.456, "largest_force_left_eV_per_angstrom": 0.109, "dopants": {"Tb": {"effective_coordination_number": 5.12, "oxygen_bond_angstrom": 2.276, "share_of_its_oxygens_on_Si": 0.31, "share_of_its_oxygens_on_Hf": 0.56}, "Ti": {"effective_coordination_number": 4.53, "oxygen_bond_angstrom": 1.903, "share_of_its_oxygens_on_Si": 0.18, "share_of_its_oxygens_on_Hf": 0.65}}, "Si_O_Si_bridges": 44, "oxygens_on_one_Si": 8, "O_O_bonds": 0}, "structure_from_the_learned_potentials": {"cell_angstrom": [10.5, 10.5, 29.0], "elements": "O O O Si O O Si Si O O O O O O Si O O Si Si O O O Si O O Si Si Si Si O O O Si Si O O O O O O O O O Si O Si O O O O O O Si Si Si O Si O Si O Si O O Si O Si Si O O O O O O O Hf Hf O O O Hf O O O Hf O Hf Hf O O O O Hf O Hf O O Hf O Hf O Hf O O Hf O Hf O O O O O O Hf O O O O Hf Hf Hf O O O O O Hf O Hf O O O Hf Hf Hf O O Hf O Hf O O O O O Ti O O O O O O O Tb Ti Ti O O Tb Tb O Tb O O Ti O O", "tags": "0101010001001100011110011111000000101000011100110011001110000000111100112121111221111222211111112111122221221222211122112221111212112112212211211111111111111111111111", "positions_angstrom": [[1.491, 1.993, 8.667], [2.216, 4.315, 9.944], [9.067, 2.102, 5.161], [6.116, 9.492, 10.665], [9.126, 8.83, 7.319], [1.093, 6.264, 11.457], [10.117, 4.784, 8.043], [3.852, 3.66, 6.33], [1.049, 8.034, 7.385], [5.187, 8.378, 9.984], [8.272, 7.332, 5.318], [5.706, 0.946, 7.888], [7.332, 2.087, 9.65], [0.205, 10.149, 8.851], [5.2, 6.271, 6.944], [8.322, 10.027, 5.123], [3.523, 3.583, 7.89], [0.827, 0.881, 9.66], [1.725, 4.747, 11.413], [0.544, 3.711, 11.825], [8.621, 5.397, 14.278], [2.605, 4.09, 5.418], [10.39, 8.672, 8.321], [1.942, 0.175, 10.648], [9.183, 7.008, 12.17], [7.333, 2.264, 11.275], [8.942, 6.93, 13.813], [9.877, 3.318, 10.783], [1.323, 4.971, 5.792], [8.034, 4.657, 5.515], [4.728, 7.453, 5.939], [4.507, 6.543, 8.392], [7.152, 0.854, 8.639], [3.943, 8.838, 6.234], [2.619, 8.087, 9.988], [4.949, 4.838, 6.24], [9.968, 4.482, 9.62], [9.481, 3.463, 7.339], [6.614, 1.457, 5.442], [8.233, 0.871, 7.42], [0.058, 4.29, 5.053], [7.15, 10.009, 9.525], [3.622, 1.61, 12.749], [3.956, 7.938, 9.058], [1.112, 4.947, 7.42], [1.286, 8.006, 5.773], [10.158, 1.762, 10.371], [3.743, 2.217, 10.109], [4.82, 10.1, 5.808], [6.773, 6.34, 7.206], [8.44, 3.425, 11.511], [10.068, 7.609, 9.56], [9.26, 3.594, 5.722], [5.319, 1.043, 6.298], [2.73, 3.008, 9.136], [10.346, 7.225, 14.621], [4.52, 1.701, 11.414], [9.29, 6.03, 7.403], [9.034, 8.709, 5.694], [0.013, 8.662, 5.045], [8.076, 6.075, 6.322], [2.578, 8.879, 5.384], [1.52, 6.485, 5.295], [8.101, 0.973, 5.797], [4.153, 8.009, 14.73], [2.061, 9.116, 11.147], [10.378, 7.357, 11.147], [0.539, 8.762, 11.587], [3.565, 8.89, 7.814], [4.25, 2.17, 5.902], [5.058, 0.163, 11.193], [7.782, 0.953, 12.081], [6.922, 5.485, 23.249], [1.128, 0.39, 16.064], [4.21, 5.722, 23.349], [9.227, 9.142, 19.154], [5.244, 3.912, 18.529], [6.185, 0.73, 19.959], [3.998, 5.031, 14.994], [4.326, 1.82, 23.388], [8.234, 0.371, 23.391], [9.534, 0.391, 18.194], [7.287, 9.042, 18.655], [2.325, 8.788, 19.471], [9.458, 2.463, 15.762], [6.991, 7.413, 22.563], [1.428, 3.678, 21.78], [5.288, 7.435, 23.782], [0.008, 3.602, 23.368], [2.216, 4.084, 20.013], [1.128, 4.018, 14.444], [1.615, 4.184, 18.188], [9.185, 10.331, 14.191], [2.557, 1.139, 17.129], [8.526, 1.394, 20.946], [4.366, 7.89, 18.977], [9.584, 9.193, 23.184], [9.81, 7.207, 18.889], [5.106, 5.911, 19.076], [7.33, 3.874, 20.14], [9.727, 2.03, 19.294], [8.05, 8.171, 23.955], [8.337, 6.295, 21.418], [9.2, 5.222, 22.943], [5.717, 2.069, 21.955], [5.34, 9.797, 18.751], [2.74, 2.229, 22.307], [4.92, 5.509, 21.534], [9.442, 8.773, 16.874], [2.356, 5.135, 22.786], [3.005, 0.111, 23.548], [8.509, 9.126, 21.474], [6.412, 3.991, 21.801], [3.892, 0.939, 15.485], [3.275, 9.626, 21.187], [1.95, 7.021, 20.205], [10.283, 6.882, 23.429], [4.199, 9.049, 23.018], [0.398, 7.323, 16.594], [9.579, 0.502, 16.035], [4.657, 3.77, 23.863], [5.518, 0.13, 23.509], [8.045, 3.409, 22.847], [2.953, 3.19, 16.735], [10.024, 4.032, 19.024], [8.838, 5.592, 19.618], [5.41, 6.202, 16.966], [9.411, 1.914, 22.725], [7.022, 6.227, 19.049], [0.232, 0.465, 23.336], [3.25, 5.542, 17.818], [9.952, 4.264, 15.265], [6.854, 0.229, 21.883], [3.761, 7.479, 16.661], [7.948, 2.386, 18.205], [2.903, 7.463, 23.244], [1.713, 0.333, 21.815], [0.72, 9.918, 19.91], [1.32, 6.94, 22.037], [5.824, 8.884, 21.615], [0.426, 1.958, 21.137], [10.495, 5.232, 21.343], [0.862, 8.909, 22.151], [5.689, 3.02, 15.788], [6.413, 2.397, 18.937], [1.954, 8.293, 17.547], [5.813, 2.666, 11.693], [1.145, 2.174, 18.273], [2.919, 4.765, 12.486], [7.46, 0.27, 16.288], [2.92, 8.782, 12.464], [3.31, 10.442, 18.566], [2.734, 6.716, 13.653], [5.85, 1.207, 15.928], [7.66, 10.052, 13.271], [6.153, 0.137, 14.183], [0.166, 5.307, 16.894], [3.042, 3.193, 14.226], [4.129, 10.025, 13.783], [2.104, 6.827, 15.638], [7.226, 8.529, 16.369], [5.173, 9.141, 16.837], [5.38, 1.23, 17.725], [4.588, 4.413, 16.572], [7.807, 8.01, 14.277], [6.885, 8.932, 11.945]]}, "structure_after_r2SCAN": {"cell_angstrom": [10.5, 10.5, 29.0], "elements": "O O O Si O O Si Si O O O O O O Si O O Si Si O O O Si O O Si Si Si Si O O O Si Si O O O O O O O O O Si O Si O O O O O O Si Si Si O Si O Si O Si O O Si O Si Si O O O O O O O Hf Hf O O O Hf O O O Hf O Hf Hf O O O O Hf O Hf O O Hf O Hf O Hf O O Hf O Hf O O O O O O Hf O O O O Hf Hf Hf O O O O O Hf O Hf O O O Hf Hf Hf O O Hf O Hf O O O O O Ti O O O O O O O Tb Ti Ti O O Tb Tb O Tb O O Ti O O", "tags": "0101010001001100011110011111000000101000011100110011001110000000111100112121111221111222211111112111122221221222211122112221111212112112212211211111111111111111111111", "positions_angstrom": [[1.491, 1.993, 8.667], [2.208, 4.313, 9.949], [9.067, 2.102, 5.161], [6.106, 9.544, 10.708], [9.126, 8.83, 7.319], [1.116, 6.308, 11.43], [10.117, 4.784, 8.043], [3.852, 3.66, 6.33], [1.049, 8.034, 7.385], [5.198, 8.431, 9.985], [8.272, 7.332, 5.318], [5.706, 0.946, 7.888], [7.362, 2.128, 9.595], [0.2, 10.158, 8.863], [5.2, 6.271, 6.944], [8.322, 10.027, 5.123], [3.523, 3.583, 7.89], [0.842, 0.887, 9.669], [1.784, 4.816, 11.422], [0.597, 3.79, 11.882], [8.691, 5.586, 14.3], [2.605, 4.09, 5.418], [10.39, 8.672, 8.321], [2.0, 0.211, 10.618], [9.247, 7.169, 12.206], [7.391, 2.323, 11.213], [9.022, 7.114, 13.846], [9.952, 3.362, 10.819], [1.323, 4.971, 5.792], [8.034, 4.657, 5.515], [4.728, 7.453, 5.939], [4.507, 6.543, 8.392], [7.152, 0.854, 8.639], [3.943, 8.838, 6.234], [2.659, 8.105, 10.012], [4.949, 4.838, 6.24], [10.007, 4.488, 9.62], [9.481, 3.463, 7.339], [6.614, 1.457, 5.442], [8.233, 0.871, 7.42], [0.058, 4.29, 5.053], [7.156, 10.038, 9.565], [3.682, 1.805, 12.713], [3.978, 7.95, 9.061], [1.112, 4.947, 7.42], [1.286, 8.006, 5.773], [10.231, 1.796, 10.436], [3.791, 2.249, 10.049], [4.82, 10.1, 5.808], [6.773, 6.34, 7.206], [8.49, 3.477, 11.493], [10.081, 7.655, 9.585], [9.26, 3.594, 5.722], [5.319, 1.043, 6.298], [2.72, 3.019, 9.128], [10.399, 7.372, 14.712], [4.564, 1.815, 11.371], [9.29, 6.03, 7.403], [9.034, 8.709, 5.694], [0.013, 8.662, 5.045], [8.076, 6.075, 6.322], [2.578, 8.879, 5.384], [1.52, 6.485, 5.295], [8.101, 0.973, 5.797], [4.447, 8.291, 14.7], [2.152, 9.175, 11.157], [10.445, 7.43, 11.162], [0.637, 8.817, 11.609], [3.565, 8.89, 7.814], [4.25, 2.17, 5.902], [5.069, 0.252, 11.212], [7.842, 0.986, 11.97], [7.228, 6.022, 23.199], [1.317, 0.811, 16.037], [4.516, 6.259, 23.298], [9.491, 9.617, 19.074], [5.571, 4.401, 18.372], [6.472, 1.237, 19.914], [4.26, 5.37, 14.87], [4.632, 2.356, 23.338], [8.54, 0.907, 23.34], [9.748, 0.858, 18.126], [7.533, 9.518, 18.644], [2.576, 9.286, 19.425], [9.774, 2.873, 15.712], [7.297, 7.949, 22.512], [1.734, 4.215, 21.729], [5.594, 7.972, 23.731], [0.314, 4.139, 23.318], [2.539, 4.572, 19.951], [1.426, 4.511, 14.441], [1.93, 4.623, 18.133], [9.281, 10.611, 14.193], [2.778, 1.542, 17.066], [8.822, 1.944, 20.901], [4.656, 8.341, 18.934], [9.89, 9.729, 23.134], [10.134, 7.676, 18.823], [5.493, 6.405, 18.931], [7.568, 4.452, 20.06], [10.052, 2.482, 19.251], [8.356, 8.707, 23.905], [8.643, 6.832, 21.367], [9.506, 5.759, 22.892], [6.023, 2.606, 21.905], [5.601, 10.283, 18.744], [3.046, 2.766, 22.256], [5.226, 6.046, 21.484], [9.664, 9.204, 16.843], [2.662, 5.672, 22.735], [3.31, 0.648, 23.498], [8.815, 9.663, 21.423], [6.718, 4.528, 21.75], [4.087, 1.281, 15.428], [3.574, 10.158, 21.115], [2.25, 7.517, 20.164], [10.589, 7.419, 23.378], [4.505, 9.586, 22.968], [0.622, 7.728, 16.605], [9.764, 0.899, 15.979], [4.963, 4.306, 23.813], [5.824, 0.667, 23.458], [8.351, 3.946, 22.797], [3.234, 3.606, 16.69], [10.317, 4.476, 19.056], [9.164, 6.07, 19.58], [5.689, 6.695, 16.857], [9.717, 2.451, 22.675], [7.407, 6.744, 18.842], [0.538, 1.001, 23.285], [3.553, 5.986, 17.7], [10.226, 4.697, 15.258], [7.16, 0.766, 21.832], [3.974, 7.924, 16.621], [8.249, 2.89, 18.177], [3.209, 7.999, 23.194], [2.019, 0.87, 21.765], [0.971, 10.428, 19.835], [1.626, 7.476, 21.986], [6.13, 9.42, 21.565], [0.738, 2.476, 21.091], [10.796, 5.765, 21.291], [1.168, 9.445, 22.101], [5.855, 3.355, 15.681], [6.696, 2.88, 18.857], [2.192, 8.745, 17.523], [5.88, 2.746, 11.641], [1.432, 2.624, 18.233], [3.059, 4.887, 12.394], [7.662, 0.689, 16.292], [3.06, 8.921, 12.457], [3.567, 10.901, 18.509], [3.033, 6.873, 13.645], [6.046, 1.536, 15.892], [7.789, 10.176, 13.259], [6.371, 0.346, 14.204], [0.456, 5.701, 16.924], [3.29, 3.454, 14.207], [4.327, 10.259, 13.716], [2.303, 7.304, 15.587], [7.41, 8.864, 16.386], [5.396, 9.633, 16.81], [5.633, 1.698, 17.702], [4.858, 4.815, 16.477], [7.945, 8.255, 14.283], [6.789, 9.018, 12.043]]}, "notes_on_the_results": {"known_limit": "Where our DFT code holds a lanthanide's 4f shell in the core, it uses pslibrary's PAW files with an added f projector. That projector was set by agreement with VASP, so a repeat in VASP isn't wholly independent. "}, "run_times": ["melt and quench of 2 cells with the learned potential PET-MAD, 64 runs (166 atoms): 2,041 to 7,983 s each on 4 vCPUs (AMD EPYC, Intel Xeon).", "r²SCAN relaxation in our DFT code, 128 runs (166 atoms): 125 to 1,268 s each on 16 vCPUs (AMD EPYC, Intel Xeon).", "HSE06 single point in our DFT code, 4 runs (166 atoms): 578 to 921 s each on 16 vCPUs (AMD EPYC, Intel Xeon)."]}